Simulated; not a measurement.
{"reaction": "Hf(NEtMe)(OMe)3 → Hf(OMe)3 + NEtMe", "what": "Loss of NEtMe from (ethylmethylamido)trimethoxohafnium as a radical, in the gas", "ligands": {"NEtMe": "ethylmethylamido", "OMe": "methoxo"}, "about": "Each species is calculated as one uncharged molecule in vacuum, in its lowest form found, whatever its form in a real solid, liquid or vapour. Molecules are chosen to fill series, and some have never been made.", "series": ["Loss of NEtMe from M(NEtMe)(OMe)3 as a radical, in the gas", "Loss of X from Hf(OMe)3X as a radical, in the gas", "Loss of NEtMe from Hf(NEtMe)Z3 as a radical, in the gas"], "method": {"program": "The DFT code, in Gaussian basis sets, with all electrons and scalar relativity (X2C).", "structures": "Shapes, conformers and spins were searched with the learned potential OrbMol-v2. The lowest few of each spin were then relaxed in PBE0-D3(BJ), which also gave the harmonic vibrations. That used x2c-TZVPPall on C and H, and the energies' basis on other atoms.", "energies": "Single points on those structures, each with a search for lower electronic states, in x2c-TZVPPall (quadruple zeta from K on) with added diffuse functions, and with no counterpoise correction. Open shells are unrestricted, and so is a singlet where that lowers it. Each species has the spin that is lowest in ωB97M-V, which is the main method. ωB97M(2) is a double hybrid. Its second-order term can fail badly for a partly filled d shell, above all in the first row.", "CCSD(T)": "On restricted Hartree–Fock orbitals, in x2c-TZVPPall, plus MP2's change on going to x2c-QZVPPall with added diffuse functions. Hf to Hg instead have cc-pwCVTZ-PP and cc-pwCVQZ-PP, with core potentials. The valence is correlated, with any shells just under it, and the rest is frozen. It isn't extrapolated to a complete basis.", "thermal_terms": "An ideal gas at 1 bar, of rigid rotors with PBE0-D3(BJ)'s unscaled harmonic vibrations. The entropy of modes under about 100 cm⁻¹ is damped by Grimme's formula. Only one conformer counts, so entropies and free energies of floppy molecules are rough. All the methods share these terms, and the spin–orbit shift.", "charges_and_bond_orders": "Intrinsic charges and spin populations come from the DFT code's own form of intrinsic atomic orbitals, and bond orders are Wiberg–Mayer indices in similar orbitals.", "spin_orbit_coupling": "Its shift is that of self-consistent two-component PBE0, in a triple-zeta basis with spin–orbit core potentials on heavy atoms. A light degenerate radical has its first-order lowering instead, and a free F, Cl or Br atom has its hydride's shift plus that lowering (an atom's from the DFT code's built-in PBE atom)."}, "check_against_measurements": "This reaction counts as unchecked, as the check had too few cases like it. On 30 measured transition metals' bond enthalpies (nearly all to F, Cl or methyl, and none of them to Zr or Hf), ωB97M-V is off by a mean of 18 kJ/mol (4.8%), and passes the marks that were set beforehand.", "check_of_the_search": "Of 139 random reactions that were searched again, with 2.5 times the effort and other random starts, 0 of 263 species and 2 of 32 saddles came out over 4 kJ/mol lower. The largest fall in a barrier was 41 kJ/mol (13%). The reaction enthalpies moved by a mean of 0.1 kJ/mol (0.04%). That leaves out 1 whose repeat hadn't ended.", "products_less_reactants": {"enthalpy_at_298_K_kJ_per_mol": {"ωB97M-V": 375.4, "PBE0-D3(BJ)": 357.6, "r²SCAN-D4": 348.0, "ωB97M(2)": 378.7, "CCSD(T)": 380.7}, "agreement": "The 5 values agree on its sign. They span 33 kJ/mol, or 9% of ωB97M-V's.", "its_parts_kJ_per_mol": {"ωB97M-V electronic energy": 384.9, "spin–orbit shift": 0.2, "PBE0-D3(BJ) zero-point energy": -10.6, "heating to 298 K": 0.9}, "PBE0-D3(BJ)_entropy_at_298_K_J_per_mol_K": 199, "ωB97M-V_Gibbs_energy_at_1_bar_kJ_per_mol": {"298 K": 316, "500 K": 274, "700 K": 232}, "D3(BJ)_dispersion's_part_of_PBE0's_value_kJ_per_mol": 19.0}, "the_broken_bond_in_PBE0-D3(BJ)": {"ligand": "NEtMe", "distances_Å": {"Hf–N": 2.044}, "bond_order": 0.92, "relaxed_force_constant_N_per_m": 298, "ligand's_intrinsic_charge_e": -0.37, "ligand's_Bader_charge_e": -0.61, "electronic_energy_to_part_the_unrelaxed_fragments_kJ_per_mol": 392, "their_relaxation_afterwards_kJ_per_mol": {"the rest": -24, "the ligand": -1}}, "ceilings_on_the_rate": {"method": "A rough ceiling, as no path was searched: the equilibrium constant, times the rate at which the two products would rejoin if every collision of hard spheres 5 Å across did so, and at most kT/h. A barrier to rejoining, a change of spin or the need to line up makes the real rate lower, perhaps by powers of ten. It's the forward rate alone, in the high-pressure limit, so a small molecule at a reactor's pressure can be far slower, and a surface far faster. The rates aren't checked against measurements, and an error of 10 kJ/mol changes one 8-fold at 300 °C. The methods share their entropies, whose error can be tenfold too, and isn't in the spread.", "200 °C": {"log10_of_the_rate_per_s": {"ωB97M-V": -21.1, "PBE0-D3(BJ)": -19.1, "r²SCAN-D4": -18.1, "ωB97M(2)": -21.5, "CCSD(T)": -21.7}, "spread_across_methods_in_powers_of_ten": 3.6, "in_ωB97M-V": {"set_by": "the products' parting", "ΔH_kJ_per_mol": 374, "log10_of_the_prefactor_of_exp(−ΔH/RT)_per_s": 20.1}}, "300 °C": {"log10_of_the_rate_per_s": {"ωB97M-V": -13.9, "PBE0-D3(BJ)": -12.2, "r²SCAN-D4": -11.4, "ωB97M(2)": -14.2, "CCSD(T)": -14.3}, "spread_across_methods_in_powers_of_ten": 3.0, "in_ωB97M-V": {"set_by": "the products' parting", "ΔH_kJ_per_mol": 373, "log10_of_the_prefactor_of_exp(−ΔH/RT)_per_s": 20.1}}, "400 °C": {"log10_of_the_rate_per_s": {"ωB97M-V": -8.8, "PBE0-D3(BJ)": -7.4, "r²SCAN-D4": -6.6, "ωB97M(2)": -9.0, "CCSD(T)": -9.2}, "spread_across_methods_in_powers_of_ten": 2.5, "in_ωB97M-V": {"set_by": "the products' parting", "ΔH_kJ_per_mol": 371, "log10_of_the_prefactor_of_exp(−ΔH/RT)_per_s": 20.0}}}, "species": [{"species": "Hf(NEtMe)(OMe)3", "name": "(ethylmethylamido)trimethoxohafnium", "formula": "C6H17HfNO3", "spin": "singlet", "starts_relaxed": {"by the learned potential": 40, "by DFT, until clearly higher": 3}, "in_PBE0-D3(BJ)": {"bonds_to_the_centre": [{"ligand": "NEtMe", "count": 1, "distances_Å": {"Hf–N": 2.044}, "bond_order": 0.92, "relaxed_force_constant_N_per_m": 298, "ligand's_intrinsic_charge_e": -0.37}, {"ligand": "OMe", "count": 3, "distances_Å": {"Hf–O": 1.915}, "bond_order": 1.01, "relaxed_force_constant_N_per_m": 388, "ligand's_intrinsic_charge_e": -0.37}], "angles_degrees": {"N–Hf–O": [105, 110], "O–Hf–O": [109, 111]}, "centre's_charge_e": {"intrinsic": 1.52, "Bader": 2.63}, "dipole_moment_D": 0.39, "highest_filled_level_eV": -5.86, "orbital_gap_eV": 5.61, "zero_point_energy_kJ_per_mol": 612.9, "entropy_at_298_K_J_per_mol_K": 598, "strongest_harmonic_infrared_bands_[cm⁻¹,km/mol]": [[1224, 1280], [1255, 246], [2966, 242], [2998, 322], [3060, 128]], "atoms_Å": "Hf 0.000 0.000 0.000; C -1.551 -1.679 -2.277; C -2.468 -1.562 -1.075; N -1.872 -0.820 0.011; C -2.773 -0.724 1.136; H -2.032 -2.246 -3.076; H -0.623 -2.196 -2.018; H -1.297 -0.694 -2.678; H -3.410 -1.082 -1.385; H -2.745 -2.571 -0.732; H -3.044 -1.717 1.523; H -2.318 -0.163 1.954; H -3.710 -0.217 0.864; C 0.603 1.496 2.857; O 0.192 0.818 1.720; H 0.865 2.533 2.623; H 1.479 1.015 3.306; H -0.197 1.509 3.604; C 0.130 2.134 -2.508; O 0.153 1.302 -1.403; H 0.619 3.089 -2.287; H -0.899 2.346 -2.820; H 0.653 1.675 -3.355; C 2.178 -2.414 -0.556; O 1.326 -1.362 -0.275; H 2.619 -2.816 0.362; H 2.995 -2.091 -1.210; H 1.645 -3.230 -1.059"}}, {"species": "Hf(OMe)3", "name": "trimethoxohafnium", "formula": "C3H9HfO3", "spin": "doublet", "⟨S²⟩_in_ωB97M-V": 0.751, "starts_relaxed": {"by the learned potential": 32, "by DFT, until clearly higher": 1}, "in_PBE0-D3(BJ)": {"bonds_to_the_centre": [{"ligand": "OMe", "count": 3, "distances_Å": {"Hf–O": 1.909}, "bond_order": 1.01, "relaxed_force_constant_N_per_m": 411, "ligand's_intrinsic_charge_e": -0.38}], "angles_degrees": {"O–Hf–O": [120]}, "centre's_charge_e": {"intrinsic": 1.15, "Bader": 2.07}, "centre's_intrinsic_spin_population": 1.04, "dipole_moment_D": 0.01, "highest_filled_level_eV": -4.47, "orbital_gap_eV": 3.16, "zero_point_energy_kJ_per_mol": 324.6, "entropy_at_298_K_J_per_mol_K": 483, "strongest_harmonic_infrared_bands_[cm⁻¹,km/mol]": [[174, 31], [493, 152], [1222, 1393], [3010, 346], [3079, 203]], "atoms_Å": "Hf 0.000 0.000 0.000; C -3.050 -1.047 0.682; O -1.767 -0.606 0.394; H -3.733 -0.807 -0.138; H -3.430 -0.573 1.593; H -3.061 -2.131 0.830; C 1.439 -0.848 -2.841; O 0.834 -0.495 -1.644; H 0.697 -1.205 -3.563; H 2.171 -1.646 -2.682; H 1.959 0.009 -3.280; C 1.607 1.897 2.164; O 0.934 1.097 1.252; H 0.916 2.586 2.661; H 2.382 2.488 1.666; H 2.087 1.282 2.932"}}, {"species": "NEtMe", "name": "ethylmethylaminyl radical", "formula": "C3H8N", "smiles": "CC[N]C", "spin": "doublet", "⟨S²⟩_in_ωB97M-V": 0.754}], "run_times": ["search over shapes, conformers and spins, with the learned potential OrbMol-v2, 3 runs (12 to 28 atoms): 22 to 277 s each on 4 vCPUs (AMD EPYC, Intel Xeon).", "PBE0-D3(BJ) relaxations and vibrations, in the DFT code (28 atoms): 556 s on 16 vCPUs (AMD EPYC).", "single points in four functionals, with PBE0's charges and bond orders, in the DFT code (28 atoms): 171 s on 16 vCPUs (AMD EPYC).", "PBE0-D3(BJ) relaxations and vibrations, in the DFT code (16 atoms): 288 s on 8 vCPUs (AMD EPYC).", "single points in four functionals, with PBE0's charges and bond orders, in the DFT code (16 atoms): 140 s on 8 vCPUs (AMD EPYC).", "PBE0-D3(BJ) relaxations and vibrations, in the DFT code (12 atoms): 32 s on 4 vCPUs (AMD EPYC).", "single points in four functionals, with PBE0's charges and bond orders, in the DFT code (12 atoms): 47 s on 4 vCPUs (AMD EPYC).", "PBE0 single points without and with spin–orbit coupling, in the DFT code, 2 runs (16 to 28 atoms): 32 to 48 s each on 8 vCPUs (AMD EPYC).", "CCSD(T) in a triple-zeta basis, and MP2 in a quadruple-zeta one, in the DFT code (28 atoms): 68 s on one H100.", "CCSD(T) in a triple-zeta basis, and MP2 in a quadruple-zeta one, in the DFT code, in which at least one calculation stopped for want of memory (16 atoms): 110 s on 16 vCPUs (AMD EPYC).", "CCSD(T) in a triple-zeta basis, and MP2 in a quadruple-zeta one, in the DFT code (16 atoms): 1,003 s on 32 vCPUs (AMD EPYC).", "PBE0 single points without and with spin–orbit coupling, in the DFT code (12 atoms): 33 s on 4 vCPUs (AMD EPYC).", "CCSD(T) in a triple-zeta basis, and MP2 in a quadruple-zeta one, in the DFT code (12 atoms): 94 s on 8 vCPUs (AMD EPYC).", "PBE0-D3(BJ) single points of the two unrelaxed fragments, in the DFT code (16 atoms): 21 s on 8 vCPUs (AMD EPYC)."]}